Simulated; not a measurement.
{"formula": "HfZr3O8", "space_group": "P1", "property": "barrier to an ion's migration", "of": {"ion": "O", "charge": -2, "mechanism": "vacancy", "path": "the easiest"}, "method": {"name": "r²SCAN in a supercell, on paths from nudged elastic bands in the learned potential PET-MAD", "program": "The DFT code, with UPET 0.3.1 and ASE 3.30 for the paths", "known_error": "For doubly charged ions in crystals without moments we have compared only four barriers with measurements, which plain r²SCAN missed by 0.1 to 0.3 eV, three of them too low."}, "notes": ["The barrier is the least energy, above the lowest form of one isolated vacancy, at which the hops that were found join into an endless path. The energy to make the vacancy, its binding to other defects, and zero-point motion are left out.", "The supercell has 48 atoms and repeats every 8.9 Å, with the crystal's lattice held. The vacancy is made by removing O²⁻, against a uniform background charge, so no polaron goes with it.", "The potential's own values come from structures that the learned potential PET-MAD relaxed and DFT didn't. The potential was trained on r²SCAN, and has no notion of charge.", "An element's sites are numbered in the order in which the structure lists them.", "Fixed settings of the search for hops, unless a run says otherwise: BFGS relaxes the defect's forms to 0.015 eV/Å or for 150 steps, whichever comes first. A band starts with 5 to 9 images between its ends, and has springs of 1 eV/Å² and the improved tangent. FIRE moves it to 0.3 eV/Å or for 25 steps, and then, with its top image climbing and looser limits for the others, to 0.04 eV/Å or for 80 steps. A band that passes a resting place is split there. A top image that hasn't settled is then moved on its own, by BFGS. A hop is given up if its ends relax to other places, if over 0.12 eV/Å is left on its top image, or if an atom jumps over 2.2 Å between images. In a larger cell BFGS relaxes each form and saddle to 0.01 eV/Å or for 110 steps, with a saddle kept from moving along its band. Any band still running 120 minutes into the search is stopped, and so is any relaxation at 180 minutes.", "Fixed settings of DFT's correction of a hop: it takes up to 10 quasi-Newton steps, which start from the potential's force constants and move no atom over 0.2 Å. They end once the next is predicted to change the energy by under 0.02 eV, or 0.06 after the last that is allowed, and that change is added. A saddle whose first forces reach 0.15 eV/Å (rms) is also tested by a step off it, if any step is left.", "The values leave out spin–orbit coupling.", "The remaining notes are on the crystal's structure and ground state.", "The gap in r²SCAN is typically 20 to 30% too narrow, by our tests."], "caution": "Some of these results are doubtful; see the notes after them.", "structure": {"cell": {"a": 5.062, "b": 5.088, "c": 5.276, "alpha": 89.92, "beta": 89.98, "gamma": 89.85}, "sites": [["Hf", "1a", 0, 0, 0], ["Zr", "1a", 0.0015, 0.4996, 0.5627], ["Zr", "1a", 0.534, 0.9992, 0.501], ["Zr", "1a", 0.5339, 0.4999, 0.0624], ["O", "1a", 0.1996, 0.8585, 0.6688], ["O", "1a", 0.2, 0.3551, 0.8999], ["O", "1a", 0.3337, 0.8597, 0.1672], ["O", "1a", 0.3392, 0.361, 0.4006], ["O", "1a", 0.732, 0.7508, 0.8025], ["O", "1a", 0.7329, 0.2495, 0.7626], ["O", "1a", 0.8059, 0.7519, 0.3005], ["O", "1a", 0.807, 0.2502, 0.261]], "relaxed_in": "r²SCAN", "starting_structure": "an ordered model of a disordered alloy, made by putting other elements into a structure from the Materials Project or the Crystallography Open Database and relaxing it with the learned potential PET-OMat"}, "values": {"barrier_eV": 0.59, "path_crosses_the_crystal": "along b", "hops_calculated_in_DFT": [{"between": "O1 and O2", "length_Å": 2.81, "direction": "along [021]", "saddle_above_the_lowest_form_eV": 0.57}, {"between": "O1 and O2", "length_Å": 2.84, "direction": "along [0 2 −1]", "saddle_above_the_lowest_form_eV": 0.59}, {"between": "O3 and O4", "length_Å": 2.82, "direction": "along [0 2 −1]", "saddle_above_the_lowest_form_eV": 0.64}, {"between": "O3 and O4", "length_Å": 2.83, "direction": "along [021]", "saddle_above_the_lowest_form_eV": 0.68}, {"between": "O1 and O3", "length_Å": 2.72, "direction": "in the ac plane", "saddle_above_the_lowest_form_eV": 0.69}, {"between": "O2 and O4", "length_Å": 2.73, "saddle_above_the_lowest_form_eV": 0.73}, {"between": "O2 and O4", "length_Å": 2.73, "saddle_above_the_lowest_form_eV": 0.75}, {"between": "O1 and O3", "length_Å": 2.73, "direction": "in the ac plane", "saddle_above_the_lowest_form_eV": 0.77}], "energy_above_the_lowest_form_eV": {"O1": 0.0, "O3": 0.02, "O2": 0.04, "O4": 0.07, "O8": 0.23, "O7": 0.24, "O6": 0.28, "O5": 0.36}, "neighbours_of_the_moving_ion": {"at_the_limiting_saddle": "2 Zr at 2.02 Å and 2 Hf at 2.73 to 3.09 Å", "nearest_other_atom_there": "O at 2.56 Å", "nearest_Zr_there_had_they_not_moved": "1.87 to 2.00 Å", "nearest_Zr_when_it_is_on_its_lattice_site": "2 at 2.04 to 2.17 Å"}, "by_the_learned_potential_alone": {"barrier_without_size_correction_eV": 0.75, "energies_along_the_limiting_hop_without_size_correction_eV": [0.0, 0.46, 0.75, 0.59, 0.4, 0.12, 0.01], "limiting_hop_bows_by_Å": 0.3}}, "ground_state": {"method": "r²SCAN", "program": "dft", "energy_above_hull_meV_per_atom": 18, "magnetic_order": "none"}, "notes_on_the_results": {"notes": ["As the potential relaxes it in this supercell, without DFT, the vacancy is lowest at O1. It is 0.01 eV higher at O2, 0.04 eV higher at O3, 0.11 eV higher at O4 and 0.28 eV higher at O8.", "The barrier isn't corrected for the strain between the defect and its periodic copies, which is often worth 0.1 eV. The potential's correction, from a cell of 288 atoms (14.7 Å), wasn't applied, since its energies, on structures that it relaxed and DFT didn't, shift there against each other by up to 0.20 eV, which is more than strain would explain, so the cell's size may matter more than usual. By a sum over point charges, the charge's interaction with its copies makes the barrier too high by about 0.7 eV divided by the static permittivity, which wasn't calculated.", "On the potential's vacancy and saddle, r²SCAN found forces of 0.13 eV/Å (rms). Relaxing them in r²SCAN moved atoms by up to 0.17 Å. That took 1 step for the vacancy and 1 step for the saddle.", "No barrier is given for all three directions, since one candidate hop's saddle wasn't reached or wasn't sought, and the learned potential's rough energy halfway along it leaves open that this hop gives a lower path.", "In the supercell the potential has 0.75 eV for the saddle that limits its own easiest path, and on the same structures, with no atom moved, a second potential, PET-OMat, has 0.74 eV.", "The search follows a limited number of forms and hops, and can miss a lower path. Of 60 candidate hops, 30 were followed to a saddle."]}, "run_times": {"this_property": ["The learned potential PET-MAD, relaxations and nudged elastic bands for a vacancy's hops (47 atoms, at least 30 paths, minima and saddles relaxed again with 287 atoms): 38 min on 16 vCPUs (AMD EPYC).", "The learned potential PET-MAD, finite-difference Hessian to precondition DFT's steps, 16 runs (47 atoms): 31 to 52 s each on 4 vCPUs, summing to 11 min.", "r²SCAN single point, 33 runs (47 atoms, 1 k-point, charged cell): 7 to 15 s each on 4 vCPUs (AMD EPYC), summing to 6.5 min.", "Together these used 11 vCPU-hours."]}}